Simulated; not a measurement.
{"formula": "La2RhIr3Sn4", "space_group": "P-4m2", "property": "electric field gradients and quadrupole couplings", "method": {"name": "r²SCAN", "program": "dft", "known_error": "These runs use's own PAW data, which differ from the ground state's."}, "notes": ["The gradients are for atoms at rest. Vzz is the tensor's principal value of largest size. A coupling is the size of eQVzz/h, for the isotope's tabulated quadrupole moment Q (Stone, IAEA, INDC(NDS)-0833, 2021). A site's number counts its element's sites in the structure's order.", "Spin–orbit coupling is left out, which can move the gradients at and beside Ir and Sn. In our tests it moved some heavy elements' by next to nothing, and Bi's in Bi₂Se₃ by over half."], "caution": "Some of these results are doubtful; see the notes after them.", "structure": {"cell": {"a": 4.497, "c": 10.844}, "sites": [["La", "2g", 0, 0.5, 0.2507], ["Rh", "1a", 0, 0, 0], ["Ir", "1b", 0.5, 0.5, 0], ["Ir", "2g", 0, 0.5, 0.6328], ["Sn", "1c", 0.5, 0.5, 0.5], ["Sn", "1d", 0, 0, 0.5], ["Sn", "2g", 0, 0.5, 0.8723]], "relaxed_in": "r²SCAN", "starting_structure": "a calculated one from the Alexandria database"}, "values": {"sites": {"La": {"Vzz_1e21_V_per_m2": 6.22, "asymmetry": 0.18, "isotope": "139La", "quadrupole_coupling_size_MHz": 31.0, "highest_NQR_line_MHz": 6.62}, "Rh": {"Vzz_1e21_V_per_m2": -0.48, "asymmetry": 0.0}, "Ir1": {"Vzz_1e21_V_per_m2": 2.45, "asymmetry": 0.0, "Vzz_axis": "along c", "isotope": "191Ir", "quadrupole_coupling_size_MHz": 48.3, "highest_NQR_line_MHz": 24.2}, "Ir2": {"Vzz_1e21_V_per_m2": -3.56, "asymmetry": 0.22, "Vzz_axis": "along c (towards a neighbouring Sn)", "isotope": "191Ir", "quadrupole_coupling_size_MHz": 70.3, "highest_NQR_line_MHz": 35.4}, "Sn1": {"Vzz_1e21_V_per_m2": -8.09, "asymmetry": 0.0}, "Sn2": {"Vzz_1e21_V_per_m2": -8.08, "asymmetry": 0.0}, "Sn3": {"Vzz_1e21_V_per_m2": -8.41, "asymmetry": 0.47}}}, "ground_state": {"method": "r²SCAN", "program": "dft", "energy_above_hull_meV_per_atom": 0, "magnetic_order": "none"}, "notes_on_the_results": {"notes": ["At Ir1, a coarser mesh of k-points changes the gradient by 7%.", "By Löwdin's projections in the DFT code, Ir1's d orbitals hold 8.18 electrons, and dxy + dx²−y² − (dxz + dyz)/2 − dz² is −0.14, with z along the axis of Vzz; Ir2's d orbitals hold 8.24 electrons, and dxy + dx²−y² − (dxz + dyz)/2 − dz² is −0.04, with z along the axis of Vzz. These counts move charge from anions to cations, so they compare only between sites with like neighbours, and to about 0.03 electron. A positive imbalance makes Vzz more positive, but uneven p orbitals, which aren't counted, often outweigh it.", "The gradient at Ir1 and Ir2 is less sure than the known error says.", "At La, Rh, Sn1, Sn2 and Sn3, a coarser mesh of k-points may change the gradient by up to a quarter, or by 0.04 × 10²¹ V/m² where it is small."]}, "run_times": {"this_property": ["r²SCAN single point with electric field gradients (10 atoms, 1,800 k-points): 4.2 min on 4 vCPUs (Intel Xeon).", "r²SCAN single point with electric field gradients on a coarser k-mesh as a check (10 atoms, 784 k-points): 2.0 min on 4 vCPUs (Intel Xeon).", "r²SCAN single point (10 atoms, 384 k-points): 40 s on 4 vCPUs (AMD EPYC).", "Together these used 28 vCPU-minutes."]}}